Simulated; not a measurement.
{"title": "Br* + H* → HBr(g), at two neighbouring rebonded atoms at a step's foot (Si–Br and Si–H) on Si(001)-2×1 with rebonded SB steps", "sort": "recombinative desorption", "process": "epitaxy on Si from the vapour, or its doping, pretreatment or contamination", "equation": "Br* + H* → HBr(g)", "surface": "Si(001)-2×1 with rebonded SB steps: a strip of the top layer, three dimers long, that repeats every eight surface spacings. The steps cross its dimer rows, and the lower terrace's first atoms are bonded to their edges. It is clean but for the reacting site. The site is two neighbouring rebonded atoms at a step's foot (Si and Si), of which the first bears Br and the second H. In the equation, * marks a group on the surface.", "series": [{"series": "recombinative desorption, as the face changes (reaction: Br* + H* → HBr(g); crystal: Si; cover of the other sites: none)", "what_changes": "the face", "here": "(001)-2×1 with rebonded SB steps, at two neighbouring rebonded atoms at a step's foot (Si–Br and Si–H)"}, {"series": "recombinative desorption, as the reaction changes (crystal: Si; face: (001)-2×1 with rebonded SB steps; cover of the other sites: none; site: two neighbouring rebonded atoms at a step's foot)", "what_changes": "the reaction", "here": "Br* + H* → HBr(g), at two neighbouring rebonded atoms at a step's foot (Si–Br and Si–H)"}, {"series": "recombinative desorption, as the cover of the other sites changes (reaction: Br* + H* → HBr(g); crystal: Si; face: (001)-2×1 with rebonded SB steps; at two neighbouring rebonded atoms at a step's foot (Si–Br and Si–H))", "what_changes": "the cover of the other sites", "here": "none"}, {"series": "recombinative desorption, as the site changes (reaction: Br* + H* → HBr(g); crystal: Si; face: (001)-2×1 with rebonded SB steps; cover of the other sites: none)", "what_changes": "the site", "here": "at two neighbouring rebonded atoms at a step's foot (Si–Br and Si–H)"}, {"series": "recombinative desorption, as the site's atoms change (reaction: Br* + H* → HBr(g); crystal: Si; face: (001)-2×1 with rebonded SB steps; cover of the other sites: none; site: two neighbouring rebonded atoms at a step's foot)", "what_changes": "the site's atoms", "here": "at two neighbouring rebonded atoms at a step's foot (Si–Br and Si–H)"}], "method": {"slab": "The slab has 7 atomic layers, and was built at the bulk's r²SCAN+rVV10 lattice constants. Its lowest two layers are held, as is the underside's ending of H. The top's reconstruction and cover were chosen, and weren't tested against others. For this record DFT relaxed all but the 128 held atoms of the slab's 270 (Si₂₀₄H₆₅Br), in a periodic cell of 15.37 by 30.75 Å at 90° (4.73 nm²) that is 22.5 Å high.", "dft": "Plane-wave PAW DFT in our DFT code, with a cutoff of 510 eV (around which the plane waves fade out), the single k-point (0.25, 0.25), Gaussian smearing of 0.02 eV and a dipole correction. Each gas is one molecule in a box, at the same cutoff. Structures were converged on r²SCAN+rVV10's own forces, to 0.03 eV/Å unless a doubt says otherwise, by our optimiser, in which a learned potential only chooses the next point. Each energy is then a single point with a search for lower electronic states, magnetic ones included. The values in HSE06-D3(BJ), rev-vdW-DF2 and RPBE are such single points on r²SCAN+rVV10's structures, and not those methods' own minima or saddles. RPBE has no dispersion term, so can put a state that dispersion binds, as it does a large adsorbed molecule, far too high.", "search": "Paths were searched with the potential PET-MAD (PET-MAD-S 1.6, learned from r²SCAN without spin), with D3(BJ) added. From 1 choice of reacting atoms it relaxed 80 poses with the bonds half made, tried to climb from 1 of them to saddles, and drove the bonds from 10 other starts, and found 10 paths, repeats included. One of the lowest paths was then tried in DFT. A lower path, or another reaction altogether, may exist.", "zero_point_terms": "They are harmonic, from the vibrations of 9 atoms at and around the reacting bonds, with all the others held. Each is for r²SCAN+rVV10's own states, and needn't suit a method whose value is between others."}, "known_errors": ["This sort of step missed our check against measurements. Against 6 measured barriers to the desorption of H₂ from Si, Ge and diamond, and of HCl and HBr from Ge, with zero-point terms added and the lowest of our mechanisms for each, r²SCAN+rVV10 was off by 0.33 eV on average (15% of their mean size), and too high in 4. On the same structures the error was 0.34 eV (15%) in HSE06-D3(BJ), 0.43 eV (19%) in rev-vdW-DF2, 0.49 eV (21%) in RPBE. Of 8 differences over 0.3 eV between those cases, r²SCAN+rVV10 had the right sign in 8, and was off by 0.63 eV (39%) on average. Most of the references rest on desorption peaks with an assumed prefactor, and are uncertain by about 15%. The largest misses, on diamond, are each for one mechanism. ", "In 94 random steps of this kind, a second search with two to four times the tries found a path more than 0.1 eV lower, or one with no barrier, in 6, where barriers averaged 1.0 eV. Six slower ones hadn't ended, and neither search can find a mechanism that wasn't among its routes.", "On our structures, mostly of non-metals, VASP's single points repeated 133 of r²SCAN+rVV10's barriers to 0.008 eV on average (1% of their mean size), and 159 reaction energies to 0.012 eV (1%). A finer k-mesh moved such values by under 0.01 eV on average (under 1%), and by 0.17 eV at most.", "Energies are electronic ones, extrapolated to no smearing, with no zero-point, thermal or entropy terms and no spin–orbit coupling. They hold for this slab and coverage, and the slab's size wasn't varied for this case."], "doubts": ["Some of these results are doubtful; see the notes after them."], "reacting_bonds": {"site_and_mechanism": "the two groups join and leave", "bonds_to_form": ["Br270–H269"], "bonds_to_break": ["Si24–H269"], "bonds_free_to_break_or_stay": ["Si23–Br270"]}, "outcome": "No saddle was found. The atoms were dragged into the product's bonding, and fell out of it when they were let go. So as far as it was followed, the step needs only the rise to the products apart. The rest of the way to the gas wasn't calculated.", "values": [{"quantity": "rise with no saddle, with further reactions", "definition": "The energy of the products apart less that of the surface before the step. r²SCAN+rVV10 found no saddle on the way. The other methods didn't test for one. It isn't that of the equation as written, since other bonds have changed too (in the surface after the step, Si2–Si57 parted).", "eV": {"r²SCAN+rVV10": 3.2, "HSE06-D3(BJ)": 3.2, "rev-vdW-DF2": 2.9, "RPBE": 2.57}, "agreement": "The slab's 3 methods with dispersion span 0.30 eV, or 9% of r²SCAN+rVV10's value.", "zero_point_term_to_add_eV": {"r²SCAN+rVV10": -0.1}}, {"quantity": "reaction energy, with further reactions", "definition": "The energy of the products apart less that of the surface before the step. It's negative where the step releases energy. The surface after is the lowest of 3 relaxed forms. It isn't that of the equation as written, since other bonds have changed too (in the surface after the step, Si2–Si57 parted).", "eV": {"r²SCAN+rVV10": 3.2, "HSE06-D3(BJ)": 3.2, "rev-vdW-DF2": 2.9, "RPBE": 2.57}, "agreement": "The slab's 3 methods with dispersion agree on the sign, and span 0.30 eV, or 9% of r²SCAN+rVV10's value. RPBE, without dispersion, has the same sign as r²SCAN+rVV10.", "zero_point_term_to_add_eV": {"r²SCAN+rVV10": -0.1}}], "notes": ["HSE06-D3(BJ)'s values are less sure, since the program warned of the surface before the step and the surface after the step (dispersion reference change)."], "states": {"about": "All of these are r²SCAN+rVV10's, unless a key names another method. An atom's number is its place in the cell, and a bonded neighbour is any atom within about 1.3 times the sum of the covalent radii, which at a saddle can be a mere contact. Energies count from the surface before the step, with any arriving gas far away. Stiff vibrations are the harmonic ones above 1300 cm⁻¹, of the atoms around the reacting bonds alone. Bader's charges are left out where their basins were doubtful, and on a slab with covalent bonds between like atoms, where their signs can mislead. Löwdin's are on another scale, and are too positive by the electrons that their orbitals miss, as their mean shows. Atoms' moments are Hirshfeld's. A slab's gap and edges are those of the whole thin slab at its k-points, surface states and underside included, so they aren't the material's own. Those points omit Γ, so they can overstate even the slab's gap, and serve only to compare states. Where a molecule has no bound empty level, its LUMO is a state of its box. The dipole is the whole cell's, and is positive where its positive end is on top.", "in_order": [{"state": "the surface before the step", "is": "a minimum", "energy_eV": 0.0, "lengths_Å": {"Br270–H269": 3.84, "Si24–H269": 1.49, "Si23–Br270": 2.25}, "stiff_vibrations_per_cm": [2173], "bonded_neighbours_Å": {"Si23": "Br270 2.25, Si55 2.37, Si54 2.39, Si27 2.50", "Si24": "H269 1.49, Si55 2.39, Si56 2.40, Si28 2.49", "H269": "Si24 1.49", "Br270": "Si23 2.25"}, "loewdin_charges_e": {"Si23": 0.31, "Si24": 0.18, "H269": -0.03, "Br270": -0.19, "mean of all atoms": 0.04}, "moments_muB": {"cell": 0.0, "Si21": -0.25, "Si22": 0.17, "Si8": -0.14, "Si1": 0.11}, "gap_eV": {"r²SCAN+rVV10": 0.38, "HSE06-D3(BJ)": 0.68}, "band_edges_from_the_vacuum_eV": {"r²SCAN+rVV10": {"highest_filled": -5.07, "lowest_empty": -4.7}, "HSE06-D3(BJ)": {"highest_filled": -5.18, "lowest_empty": -4.5}}, "dipole_e_Å": -0.4}, {"state": "the path's start", "is": "a minimum", "energy_eV": 0.0, "lengths_Å": {"Br270–H269": 3.84, "Si24–H269": 1.49, "Si23–Br270": 2.25}}, {"state": "the path's end", "is": "no minimum, but the point to which the atoms were dragged", "energy_eV": 3.1, "lengths_Å": {"Br270–H269": 1.42, "Si24–H269": 3.62, "Si23–Br270": 4.15}}, {"state": "the surface after the step", "is": "a minimum", "bonded_neighbours_Å": {"Si23": "Si55 2.41, Si54 2.42, Si27 2.52", "Si24": "Si56 2.35, Si55 2.35, Si28 2.47"}, "loewdin_charges_e": {"Si23": -0.1, "Si24": 0.2, "mean of all atoms": 0.04}, "gap_eV": {"r²SCAN+rVV10": 0.39, "HSE06-D3(BJ)": 0.66}, "band_edges_from_the_vacuum_eV": {"r²SCAN+rVV10": {"highest_filled": -5.06, "lowest_empty": -4.66}, "HSE06-D3(BJ)": {"highest_filled": -5.15, "lowest_empty": -4.49}}, "dipole_e_Å": -0.39, "other_bonds_since_the_reactants": "Si1–Si57, Si9–Si69 and Si11–Si71 formed, and Si2–Si57, Si10–Si69 and Si12–Si71 parted"}, {"state": "the leaving gas", "is": "a molecule of HBr", "lengths_Å": {"Br270–H269": 1.42}, "stiff_vibrations_per_cm": [2638], "bonded_neighbours_Å": {"H269": "Br270 1.42", "Br270": "H269 1.42"}, "loewdin_charges_e": {"H269": 0.22, "Br270": -0.14, "mean of all atoms": 0.04}, "homo_lumo_gap_eV": {"r²SCAN+rVV10": 6.8, "HSE06-D3(BJ)": 7.31}}]}, "structures": {"about": "Positions in Å of the reacting groups and the atoms that hold them, with the vacuum along +z. The slab is periodic in its plane, so two bonded atoms may be printed a cell apart. The minima and saddles are r²SCAN+rVV10's.", "the path's start": "Si23 7.70 10.49 13.66; Si24 11.52 10.61 13.73; Si27 7.72 12.98 13.58; Si28 11.46 13.10 13.58; Si54 5.70 9.83 12.53; Si55 9.64 9.80 12.49; Si56 13.43 9.83 12.52; H269 11.52 10.09 15.13; Br270 7.75 9.72 15.78", "the surface after the step": "Si23 7.72 10.44 13.99; Si24 11.54 10.70 13.35; Si27 7.73 12.93 13.62; Si28 11.50 13.16 13.57; Si54 5.88 9.81 12.55; Si55 9.53 9.79 12.54; Si56 13.56 9.81 12.55"}, "notes_on_the_results": {"doubts": ["Each slab's structure was made without spin, and wasn't made again where a single point found a lower state, to keep the steps buckled. ", "By the surface after the step, Si1–Si57, Si9–Si69 and Si11–Si71 formed, and Si2–Si57, Si10–Si69 and Si12–Si71 parted too. The equation doesn't show that, and the energies include it.", "The single point of the surface before the step has a force of 0.12 eV/Å, where the run that made its structure had 0.01. That run had no spin, and the single point has moments.", "The single point of the path's start has a force of 0.12 eV/Å, where the run that made its structure had 0.01. That run had no spin, and the single point has moments."]}, "run_times": ["relaxations with the learned potential PET-MAD and D3(BJ) (270 atoms): 150 s on 8 vCPUs (AMD EPYC).", "r²SCAN+rVV10 relaxation in our DFT code, with the learned potential PET-MAD choosing the steps, 7 runs (268 to 270 atoms): 205 to 2,031 s each on 16 vCPUs (AMD EPYC, Intel Xeon).", "a run of our DFT code that needed more memory, 10 runs (268 to 270 atoms): 198 to 1,958 s each on 16 vCPUs (AMD EPYC, Intel Xeon).", "r²SCAN+rVV10 single point in our DFT code, with a search for lower electronic states, 9 runs (268 to 270 atoms): 574 to 2,572 s each on 32 vCPUs (AMD EPYC, AMD EPYC 9755, Intel Xeon).", "search for the step's paths with the learned potential PET-MAD and D3(BJ) (270 atoms): 1,237 s on 16 vCPUs (AMD EPYC).", "r²SCAN+rVV10 search for saddles and their ends in our DFT code, with the learned potential PET-MAD choosing the steps (270 atoms): 3,567 s on 16 vCPUs (AMD EPYC).", "r²SCAN+rVV10 relaxation of a molecule in our DFT code, with the learned potential PET-MAD choosing the steps (2 atoms): 12 s on 8 vCPUs (AMD EPYC).", "r²SCAN+rVV10 single point of a molecule in our DFT code, with a search for lower electronic states (2 atoms): 24 s on 8 vCPUs (Intel Xeon).", "rev-vdW-DF2 single point of a molecule in our DFT code, with a search for lower electronic states (2 atoms): 10 s on 8 vCPUs (AMD EPYC).", "RPBE single point of a molecule in our DFT code, with a search for lower electronic states (2 atoms): 6 s on 8 vCPUs (AMD EPYC).", "HSE06-D3(BJ) single point of a molecule in our DFT code, with a search for lower electronic states (2 atoms): 10 s on 8 vCPUs (AMD EPYC).", "rev-vdW-DF2 single point in our DFT code, with a search for lower electronic states, 2 runs (268 to 270 atoms): 363 to 1,914 s each on 16 vCPUs (AMD EPYC, Intel Xeon).", "RPBE single point in our DFT code, with a search for lower electronic states, 2 runs (268 to 270 atoms): 319 to 1,049 s each on 16 vCPUs (AMD EPYC, Intel Xeon).", "HSE06-D3(BJ) single point in our DFT code, with a search for lower electronic states (270 atoms): 92 s on one H100.", "HSE06-D3(BJ) single point in our DFT code, with a search for lower electronic states (268 atoms): 2,402 s on 32 vCPUs (AMD EPYC 9755).", "r²SCAN+rVV10 force constants by finite differences in our DFT code, 2 runs (268 to 270 atoms): 1,619 to 1,717 s each on 16 vCPUs (AMD EPYC, Intel Xeon).", "r²SCAN+rVV10 force constants by finite differences in our DFT code (2 atoms): 19 s on 8 vCPUs (AMD EPYC)."]}